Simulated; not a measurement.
{"material": "Cd(0001) on C-ended W₂C(110) (ζ-Fe₂N structure)", "family": "metal films on conducting carbides and nitrides", "design": {"metal": "Cd(0001)", "substrate": "W2C(110):C"}, "interface": "Cd(0001) on C-ended W₂C(110) (ζ-Fe₂N structure)", "metal_structure": "hcp", "model": "A clean film on a clean face, at 0 K. It is strained to a common cell with at least six of its atoms to a layer, and never to a smaller one or a multiple of that, even where the two lattices match, so it usually meets the face at many different sites. The work of adhesion is the work to part them, or twice the metal's surface energy if that is less. The contact angle follows from it by the Young–Dupré equation.", "method": "r²SCAN+rVV10 with PAW at 450 eV, in the DFT code. The learned potential PET-MAD searched for the face's reconstruction and the film's placing, and DFT relaxed the lowest that it found, with the ceramic's lower half held and the film's outer layers rigid. There is no dipole correction. Each material's crystal and surface energy, and an insulator's band edges, were calculated once beforehand, and aren't among this design's timed runs.", "check_against_measurements": {"summary": "The work of adhesion was compared with published wetting, mostly read at second hand (Samsonov 1980, Xiao 1996, Nicholas 1998, Frage 2002, and others). Nearly all is of liquid drops, whose works were divided by 0.78, the median ratio of the liquids' measured tensions to the calculated surface energies. Only six pairs on these crystals were scored, too few for a verdict. Changes between Ag, Cu, Co and Ni on TiN were 0.89 J/m² off, against 1.68 for predicting none. The one change of substrate was 2.7 J/m² off, against a single doubtful angle for Co on ZrN, so the least change is supported only for a change of metal. On TiN and TiC, Ag, Cu, Co and Sn came out 0.5 to 1.2 J/m² too high. Pairs that reacted in the laboratory or were disputed were left out, though some are allowed here, such as Co on TiC. The angle was not scored, and the height is unchecked. Those six are all on the rock salt structure. Two that were found later, Cu on Mo₂C and Ag on Ti₂SnC, were missed by 0.1 and 0.2 J/m². The second was calculated to wet fully, so its value is just twice silver's surface energy. The other structures are unchecked, as are films of Sb, Bi and compounds.", "properties": {"work of adhesion": {"bar": "missed, with an error in a change of 1.30 J/m² where at most 0.45 was allowed, on 4 independent changes where 8 were needed", "least_change_taken_as_resolved": "1.5 J/m²"}}}, "warnings": ["This face's ending names its highest atoms, or an ionic crystal's highest cation, which needn't make up its whole outer plane."], "work_of_adhesion_J_per_m2": 0.92, "work_to_part_J_per_m2": 1.65, "work_to_part_before_sides_relax_J_per_m2": 1.94, "work_to_part_by_PET_MAD_J_per_m2": 1.2, "given_back_as_sides_relax_J_per_m2": {"film": 0.1, "ceramic": 0.19}, "contact_angle_degrees": 0, "metal_surface_energy_J_per_m2": 0.46, "ceramic_surface_energy_mean_of_both_faces_J_per_m2": 3.34, "first_layer_above_highest_ceramic_atom_angstrom": 2.22, "first_layer_to_nearest_ceramic_atom": {"Cd–W": {"least_angstrom": 2.86, "mean_angstrom": 2.99, "film_atoms": 10, "film_atoms_near_the_least": 10, "near_means_within_angstrom": 0.35}, "Cd–C": {"least_angstrom": 2.34, "mean_angstrom": 2.88, "film_atoms": 10, "film_atoms_near_the_least": 3, "near_means_within_angstrom": 0.35}}, "in_the_top_angstrom_of_a_cell_of_the_bare_face": "4 C and 2 W", "area_angstrom2": 79.8, "film_principal_strains": [0.0346, 0.0103], "angle_as_laid_between_film_shortest_in_plane_bond_and_face_shortest_repeat_degrees": 30.6, "k_mesh": [5, 2, 1], "crystals": ["W₂C is indexed in Pbcn, with a = 4.710 Å, b = 6.064 Å, c = 5.195 Å, as DFT relaxed it. It started from the Materials Project's entry mp-2034, which PET-MAD relaxed first."], "structure_relaxed_by_PET_MAD": {"cell_angstrom": [[0.0, -5.195, 0.0], [15.358, 0.0, 0.0], [0.0, 0.0, 31.709]], "elements": ["W", "W", "W", "W", "C", "C", "C", "C", "C", "C", "C", "C", "W", "W", "W", "W", "W", "W", "W", "W", "W", "W", "W", "W", "W", "W", "W", "W", "C", "C", "C", "C", "C", "C", "C", "C", "W", "W", "W", "W", "W", "W", "W", "W", "W", "W", "W", "W", "W", "W", "W", "W", "C", "C", "C", "C", "C", "C", "C", "C", "W", "W", "W", "W", "W", "W", "W", "W", "W", "W", "W", "W", "Cd", "Cd", "Cd", "Cd", "Cd", "Cd", "Cd", "Cd", "Cd", "Cd", "Cd", "Cd", "Cd", "Cd", "Cd", "Cd", "Cd", "Cd", "Cd", "Cd", "Cd", "Cd", "Cd", "Cd", "Cd", "Cd", "Cd", "Cd", "Cd", "Cd", "Cd", "Cd", "Cd", "Cd", "Cd", "Cd", "Cd", "Cd", "Cd", "Cd"], "positions_angstrom": [[10.64, -2.085, 15.567], [2.949, -2.126, 15.595], [14.484, -0.495, 15.584], [6.797, -0.48, 15.602], [8.735, -1.259, 15.698], [1.052, -1.284, 15.729], [12.58, -1.328, 15.705], [4.89, -1.331, 15.719], [11.358, -3.893, 14.859], [3.675, -3.916, 14.837], [15.193, -3.896, 14.842], [7.516, -3.881, 14.882], [9.435, -4.732, 14.658], [1.752, -4.767, 14.652], [13.278, -3.046, 14.658], [5.6, -3.039, 14.666], [12.082, -0.371, 13.862], [4.4, -0.392, 13.856], [8.231, -2.218, 13.869], [0.561, -2.221, 13.861], [10.889, -2.99, 12.905], [3.209, -3.002, 12.909], [14.727, -4.802, 12.905], [7.043, -4.798, 12.918], [9.698, -0.393, 12.045], [2.022, -0.406, 12.026], [13.54, -2.2, 12.035], [5.864, -2.202, 12.042], [11.632, -1.272, 11.972], [3.955, -1.281, 11.971], [7.793, -1.317, 11.978], [0.115, -1.325, 11.972], [14.303, -3.899, 11.04], [6.626, -3.901, 11.045], [10.463, -3.891, 11.04], [2.788, -3.894, 11.04], [12.379, -4.757, 11.033], [4.703, -4.76, 11.033], [8.537, -3.032, 11.033], [0.862, -3.037, 11.028], [15.056, -0.422, 10.085], [7.377, -0.422, 10.085], [11.216, -2.176, 10.085], [3.537, -2.176, 10.085], [13.761, -3.032, 9.182], [6.082, -3.032, 9.182], [9.921, -4.761, 9.183], [2.242, -4.761, 9.183], [12.62, -0.327, 8.243], [4.942, -0.327, 8.243], [8.781, -2.272, 8.242], [1.103, -2.272, 8.242], [14.537, -1.285, 8.284], [6.859, -1.285, 8.284], [10.698, -1.313, 8.284], [3.019, -1.313, 8.284], [10.879, -4.058, 5.502], [3.2, -4.058, 5.502], [14.718, -3.735, 5.5], [7.039, -3.735, 5.5], [0.01, -4.768, 7.279], [7.689, -4.768, 7.279], [11.529, -3.025, 7.279], [3.85, -3.025, 7.279], [10.107, -0.471, 6.526], [2.428, -0.471, 6.526], [13.947, -2.126, 6.526], [6.268, -2.126, 6.526], [9.094, -3.071, 5.757], [1.415, -3.071, 5.757], [12.934, -4.722, 5.756], [5.256, -4.722, 5.756], [1.457, -3.982, 17.609], [-0.024, -6.591, 18.233], [4.477, -4.278, 17.354], [3.002, -6.739, 18.422], [7.408, -4.102, 18.088], [5.968, -6.764, 18.24], [10.564, -4.011, 17.798], [8.992, -6.667, 18.037], [13.774, -3.93, 17.851], [12.18, -6.525, 18.048], [2.965, -4.83, 20.639], [1.38, -7.513, 20.791], [6.038, -4.953, 20.827], [4.557, -7.561, 20.789], [9.146, -4.968, 20.581], [7.635, -7.58, 20.716], [12.181, -4.919, 20.569], [10.654, -7.556, 20.775], [-0.115, -4.886, 20.756], [13.667, -7.536, 20.621], [1.434, -4.049, 23.424], [-0.102, -6.646, 23.424], [4.505, -4.049, 23.424], [2.97, -6.646, 23.424], [7.577, -4.049, 23.424], [6.041, -6.646, 23.424], [10.648, -4.049, 23.424], [9.113, -6.646, 23.424], [13.72, -4.049, 23.424], [12.184, -6.646, 23.424], [2.97, -4.915, 26.209], [1.434, -7.512, 26.209], [6.041, -4.915, 26.209], [4.505, -7.512, 26.209], [9.113, -4.915, 26.209], [7.577, -7.512, 26.209], [12.184, -4.915, 26.209], [10.648, -7.512, 26.209], [-0.102, -4.915, 26.209], [13.72, -7.512, 26.209]]}, "structure_relaxed_by_DFT": {"cell_angstrom": [[0.0, -5.195, 0.0], [15.358, 0.0, 0.0], [0.0, 0.0, 31.709]], "elements": ["W", "W", "W", "W", "C", "C", "C", "C", "C", "C", "C", "C", "W", "W", "W", "W", "W", "W", "W", "W", "W", "W", "W", "W", "W", "W", "W", "W", "C", "C", "C", "C", "C", "C", "C", "C", "W", "W", "W", "W", "W", "W", "W", "W", "W", "W", "W", "W", "W", "W", "W", "W", "C", "C", "C", "C", "C", "C", "C", "C", "W", "W", "W", "W", "W", "W", "W", "W", "W", "W", "W", "W", "Cd", "Cd", "Cd", "Cd", "Cd", "Cd", "Cd", "Cd", "Cd", "Cd", "Cd", "Cd", "Cd", "Cd", "Cd", "Cd", "Cd", "Cd", "Cd", "Cd", "Cd", "Cd", "Cd", "Cd", "Cd", "Cd", "Cd", "Cd", "Cd", "Cd", "Cd", "Cd", "Cd", "Cd", "Cd", "Cd", "Cd", "Cd", "Cd", "Cd"], "positions_angstrom": [[10.684, -2.086, 15.578], [2.997, -2.105, 15.587], [14.529, -0.49, 15.581], [6.837, -0.475, 15.599], [8.774, -1.251, 15.705], [1.096, -1.273, 15.727], [12.629, -1.334, 15.705], [4.936, -1.322, 15.731], [11.365, -3.886, 14.854], [3.683, -3.894, 14.813], [15.205, -3.897, 14.832], [7.523, -3.883, 14.857], [9.433, -4.755, 14.618], [1.749, -4.775, 14.606], [13.28, -3.024, 14.621], [5.591, -3.016, 14.611], [12.097, -0.362, 13.847], [4.418, -0.38, 13.836], [8.256, -2.218, 13.852], [0.583, -2.227, 13.84], [10.924, -3.0, 12.902], [3.232, -3.006, 12.89], [14.756, -4.791, 12.893], [7.081, -4.781, 12.902], [9.707, -0.403, 12.02], [2.026, -0.418, 11.997], [13.544, -2.184, 12.006], [5.869, -2.185, 12.015], [11.633, -1.27, 11.96], [3.958, -1.273, 11.957], [7.797, -1.32, 11.962], [0.115, -1.326, 11.959], [14.309, -3.899, 11.034], [6.636, -3.897, 11.036], [10.471, -3.892, 11.037], [2.793, -3.894, 11.032], [12.382, -4.755, 11.027], [4.709, -4.755, 11.026], [8.546, -3.032, 11.03], [0.864, -3.038, 11.024], [15.056, -0.422, 10.085], [7.377, -0.422, 10.085], [11.216, -2.176, 10.085], [3.537, -2.176, 10.085], [13.761, -3.032, 9.182], [6.082, -3.032, 9.182], [9.921, -4.761, 9.183], [2.242, -4.761, 9.183], [12.62, -0.327, 8.243], [4.942, -0.327, 8.243], [8.781, -2.272, 8.242], [1.103, -2.272, 8.242], [14.537, -1.285, 8.284], [6.859, -1.285, 8.284], [10.698, -1.313, 8.284], [3.019, -1.313, 8.284], [10.879, -4.058, 5.502], [3.2, -4.058, 5.502], [14.718, -3.735, 5.5], [7.039, -3.735, 5.5], [0.01, -4.768, 7.279], [7.689, -4.768, 7.279], [11.529, -3.025, 7.279], [3.85, -3.025, 7.279], [10.107, -0.471, 6.526], [2.428, -0.471, 6.526], [13.947, -2.126, 6.526], [6.268, -2.126, 6.526], [9.094, -3.071, 5.757], [1.415, -3.071, 5.757], [12.934, -4.722, 5.756], [5.256, -4.722, 5.756], [1.526, -4.035, 17.608], [-0.004, -6.64, 18.176], [4.524, -4.204, 17.379], [3.006, -6.668, 18.377], [7.476, -4.102, 18.051], [5.954, -6.766, 18.22], [10.587, -4.029, 17.814], [8.95, -6.719, 18.025], [13.767, -3.933, 17.819], [12.164, -6.504, 18.04], [2.951, -4.896, 20.73], [1.387, -7.571, 20.674], [6.02, -4.945, 20.739], [4.528, -7.577, 20.706], [9.141, -4.956, 20.525], [7.613, -7.568, 20.703], [12.189, -4.904, 20.562], [10.65, -7.543, 20.76], [-0.112, -4.924, 20.731], [13.669, -7.534, 20.55], [1.433, -4.051, 23.292], [-0.103, -6.649, 23.292], [4.504, -4.051, 23.292], [2.969, -6.649, 23.292], [7.576, -4.051, 23.292], [6.04, -6.649, 23.292], [10.648, -4.051, 23.292], [9.112, -6.649, 23.292], [13.719, -4.051, 23.292], [12.183, -6.649, 23.292], [2.969, -4.917, 26.077], [1.433, -7.514, 26.077], [6.04, -4.917, 26.077], [4.504, -7.514, 26.077], [9.112, -4.917, 26.077], [7.576, -7.514, 26.077], [12.183, -4.917, 26.077], [10.647, -7.514, 26.077], [-0.103, -4.917, 26.077], [13.719, -7.514, 26.077]]}, "work_of_adhesion_is_capped": "The calculated work to part is larger than the metal's own work of cohesion, so the work of adhesion is the latter. The work to part is the interface's, and a margin of under about 0.1 J/m² doesn't settle which would break first.", "run_times": ["search of a film's placings with PET-MAD (112 atoms): 66 s on 16 vCPUs (AMD EPYC).", "r²SCAN+rVV10 relaxation of a slab, 5 runs (40 to 112 atoms): 75 to 226 s each on 16 vCPUs (AMD EPYC, Intel Xeon)."]}